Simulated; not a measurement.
{"material": "an amorphous solid of 65.0% SiO₂, 5.0% B₂O₃, 17.6% K₂O, 7.5% CaO, 4.9% MgO by moles", "nominal_atomic_percent": {"B": 3.36, "Ca": 2.52, "K": 11.83, "Mg": 1.65, "O": 58.8, "Si": 21.84}, "how_its_cells_were_made": "The learned potential PET-MAD-S 1.6 cooled 6 melts of about 101 atoms (starting temperature 3700 to 4400 K) at 100 to 120 K/ps, with its pressure corrected to DFT's, to 45% of their starting temperature, and then to 300 K in a few ps. VASP, in r²SCAN+rVV10 without spin, then relaxed each glass's atoms and volume at 0 K. Springs kept the hot anions from pairing. So fast a quench leaves more disorder than a real glass has, and the composition may really crystallise or unmix.", "caution": "Some of these results are doubtful; see the notes after them.", "cells": 6, "density": {"method": "The volume that VASP's r²SCAN+rVV10 gave after the learned potential's quench.", "known_error": "It was 4% from the measured density (root mean square) in 45 oxide glasses and dense films.", "g_per_cm3": 2.37}, "thermal_conductivity": {"method": "Calculated by the harmonic theory of Allen and Feldman, in r²SCAN+rVV10 without spin, by our plane-wave PAW DFT code. That relaxed each cell's atoms again at its volume, to 0.003 eV/Å, and found its force constants by perturbation theory, at 500 eV and Γ. They were interpolated to 4×4×4 wavevectors, with the long-ranged forces of the Born charges. A mode's diffusivity sums its couplings to the others by the heat flux, and we gave that sum's delta function a Gaussian's standard deviation of 1.2 to 1.3 meV, which is four spacings of the lower half of the modes. The modes have Bose–Einstein statistics, and the structure is frozen at every temperature. Anharmonicity, the long free paths of sound waves, any electrons' heat and a film's interfaces are left out.", "known_error": "It usually reads low, and it failed its check on films. For about 55 bulk oxide glasses at room temperature, it gave a median 0.8 of the measured value, and 0.65 to 1.1 for eight in ten. About a quarter of those were measured as diffusivities, which we multiplied by our own heat capacities. For 19 oxide and nitride films the median was 0.8 too, but that range was 0.5 to 1.6, and it predicted the changes between one laboratory's films no better than assuming none. In–Zn and In–Ga–Zn oxides read 0.45 to 0.75, and no oxide of Hf or Zr could be checked. Other temperatures are nearly unchecked, and the cold values can be much lower still, as Si₃N₄'s was at 100 K.", "numerical_tests": "In tests on three to fourteen oxide cells each, other k-points, a higher cutoff or HSE06 moved the value at 300 K by under 2%. Twice the atoms moved Al₂O₃'s by 2%, and SiO₂'s by −1 ± 8%. VASP's force constants, with our own sum, agreed within 3% in two cells.", "cautions": ["Some of these results are doubtful; see the notes after them."], "at_300_k_w_per_m_k": 0.602, "its_standard_error_over_the_cells": 0.01, "by_cell_at_300_k_w_per_m_k": {"1": 0.569, "2": 0.598, "3": 0.584, "4": 0.64, "5": 0.599, "6": 0.619}, "thermal_diffusivity_at_300_k_mm2_per_s": 0.339, "by_temperature_w_per_m_k": {"100 K": 0.358, "150 K": 0.457, "200 K": 0.521, "250 K": 0.567, "300 K": 0.602, "400 K": 0.649, "500 K": 0.679, "600 K": 0.699}, "notes_on_the_results": {"cautions": ["In cells 1 and 5, some interpolated modes away from Γ are imaginary, and are left out."]}}, "minimum_thermal_conductivity": {"method": "Cahill and Pohl's formula, for comparison, with the speeds of sound from Voigt's averages of VASP's r²SCAN+rVV10 elastic constants. For those a learned potential proposed how the ions follow a strain.", "known_error": "For about 75 oxides and nitrides, the value at 300 K was a median 1.0 times the measured one, and 0.7 to 1.6 for eight in ten. Such cells' Young's moduli average about a fifth under the measured ones, so the speeds are probably a tenth low.", "longitudinal_and_transverse_speeds_km_per_s": [4.67, 2.71], "at_300_k_w_per_m_k": 0.83, "at_high_temperature_w_per_m_k": 0.9}, "thermodynamics": {"method": "Our harmonic sums over the same r²SCAN+rVV10 modes of our DFT code, at constant volume.", "known_error": "They weren't checked against measurements. They leave out anharmonicity, expansion, the glass transition and the configurational entropy.", "heat_capacity_j_per_g_k": {"100 K": 0.341, "150 K": 0.479, "200 K": 0.588, "250 K": 0.676, "300 K": 0.748, "400 K": 0.856, "500 K": 0.929, "600 K": 0.979}, "vibrational_entropy_at_300_k_j_per_k_and_mole_of_atoms": 18.8, "zero_point_energy_mev_per_atom": 89.9}, "vibrations": {"method": "Our sums over the same harmonic r²SCAN+rVV10 modes and Allen–Feldman diffusivities of our DFT code, with the cells pooled. A participation ratio is 1 where all atoms share a mode's energy equally.", "known_error": "They weren't checked against measurements. In four cells of various glasses, VASP's wavenumbers agreed within about 5 cm⁻¹ (root mean square). So small a cell describes the lowest band poorly, and overstates a localised mode's participation ratio.", "columns": ["per cent of the modes", "their mean diffusivity in mm²/s", "per cent of the conductivity at 300 K", "their mean participation ratio at Γ", "per cent of the infrared intensity at Γ, by the Born charges of every cell"], "by_wavenumber_per_cm": {"0 to 100": [11.5, 0.562, 28.8, 0.24, 0.9], "100 to 200": [17.2, 0.424, 31.4, 0.31, 2.5], "200 to 300": [11.9, 0.311, 14.8, 0.37, 2.8], "300 to 400": [11.1, 0.257, 10.1, 0.4, 3.9], "400 to 500": [10.1, 0.247, 7.7, 0.39, 8.9], "500 to 600": [5.9, 0.156, 2.4, 0.26, 4.4], "600 to 700": [4.7, 0.115, 1.1, 0.24, 2.5], "700 to 800": [5.2, 0.151, 1.3, 0.21, 6.0], "800 to 900": [3.2, 0.063, 0.3, 0.12, 4.9], "900 to 1000": [4.7, 0.092, 0.4, 0.11, 17.7], "1000 to 1100": [7.9, 0.188, 1.1, 0.19, 26.2], "1100 to 1200": [4.7, 0.182, 0.5, 0.13, 10.2], "1200 to 1300": [0.4, 0.083, 0.0, 0.04, 1.2], "1300 to 1400": [0.5, 0.058, 0.0, 0.03, 3.0], "1400 to 1500": [0.6, 0.045, 0.0, 0.02, 3.1], "1500 to 1600": [0.2, 0.014, 0.0, 0.02, 0.7], "1900 to 2000": [0.2, 0.013, 0.0, 0.02, 0.8], "2000 to 2100": [0.1, 0.009, 0.0, 0.02, 0.3]}}, "dielectric_response": {"method": "Perturbation theory in r²SCAN+rVV10 by our DFT code, on a shifted 2×2×2 mesh, with the ions' part from the harmonic modes at Γ. One soft mode can dominate that part in a cell, so these are medians over every cell.", "known_error": "These weren't themselves checked against measurements. In 356 oxide cells both constants were a median 2% above those of a method in VASP, whose static constant erred by about 25% against measured oxides. That one was 1.6 to 1.8 times too high for five of nine films with much La or Zr, and only 0.4 to 0.6 of the four highest measured constants, those of Nb₂O₅, SrTa₂O₆, LaLuO₃ and a bismuth borate.", "electronic_dielectric_constant": 2.26, "static_dielectric_constant": 6.55, "mean_born_charges_e": {"B": 1.93, "Ca": 2.25, "K": 1.18, "Mg": 1.89, "O": -1.62, "Si": 2.99}}, "notes_on_the_results": {"caution": ["In these cells, as last relaxed in r²SCAN+rVV10 by our DFT code, boron has only two neighbours within 2 Å at 4 of 20 sites. The learned potential's fast quench often leaves such atoms, which a real glass needn't have. In r²SCAN+rVV10, cells with them typically have a harmonic mode at 1,800 to 2,100 cm⁻¹, which cells without them lack."]}, "run_times": ["r²SCAN+rVV10 relaxation, perturbation theory with a field and Allen–Feldman sums in our DFT code, 6 runs (98 to 103 atoms): 487 to 553 s each on 16 vCPUs (AMD EPYC)."]}